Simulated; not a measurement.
{"formula": "Rh2AgSn", "space_group": "Fm-3m", "property": "optical response and colour of a metal", "method": {"name": "r²SCAN", "program": "dft", "known_error": "In our tests on 21 metals, its reflectance near 633 nm missed the measured one by 4 percentage points in the median, but by 19 to 28 in copper, TiN and AuAl₂, and in an earlier test by 38 in VN."}, "notes": ["The spectrum is that of independent particles, without local fields or spin–orbit coupling. The free electrons' damping isn't calculated, but taken as 0.1 eV. The transitions between bands are smeared by 0.1 eV, and their lifetimes, which would smooth peaks and dips, are left out.", "A reflectance is a flat surface's at normal incidence, and the colour is that of its mirror reflection in daylight. They and ε are means over polarisations. The film is free-standing and has that mean ε, and the sunlight is AM1.5G. The sphere is far smaller than the wavelength, and a value for a range is a mean over photon energy.", "r²SCAN puts the filled d bands of Ag too high, so any transitions from them begin too low, in a true metal by some tenths of an eV.", "The lowest plasmon is taken as the first energy at which ε₁ rises through zero with an ε₂ under 2, or under 5 if that zero is sharp. The strongest peak of energy loss can lie far higher. Over 8 eV ε₁ often grazes zero, so the plasmon can be many eV wide, and another zero could have counted. Its energy hasn't been tested against measurement."], "structure": {"cell": {"a": 6.331}, "sites": [["Rh", "8c", 0.25, 0.25, 0.25], ["Ag", "4a", 0, 0, 0], ["Sn", "4b", 0.5, 0.5, 0.5]], "relaxed_in": "r²SCAN", "starting_structure": "a calculated one from the Alexandria database"}, "values": {"unscreened_plasma_energy_of_free_electrons_eV": 5.07, "lowest_plasmon_eV": 15.91, "interband_onset_eV": null, "reflectance_percent": {"450 nm": 46, "550 nm": 54, "633 nm": 59, "650 nm": 59}, "permittivity_at_633_nm": {"ε1": -5.5, "ε2": 18}, "interband_ε2": {"0.5 eV": 16, "0.75 eV": 21, "1 eV": 28, "1.25 eV": 29, "1.5 eV": 26, "2 eV": 17, "3 eV": 11, "5 eV": 6.4}, "plasmonic_quality_−ε1/ε2_at_633_nm": 0.3, "colour_CIELAB": {"L*": 78, "a*": 3, "b*": 8, "C*": 9}, "sunlight_absorbed_by_an_opaque_piece_percent": 43, "daylight_through_a_10_nm_film_percent": 30, "absorption_of_a_small_sphere_in_water_um2_per_um3": {"400 to 700 nm": 19, "700 to 1350 nm": 5.2}, "mean_interband_ε2_from_800_to_2500_nm": 25}, "ground_state": {"method": "r²SCAN", "program": "dft", "energy_above_hull_meV_per_atom": 28, "magnetic_order": "none"}, "notes_on_the_results": {"notes": ["The mean ε₁ first rises through zero at 0.95 eV, but with an ε₂ of 30 that is too damped to count as a plasmon. The lowest zero that is sharp, or has little loss, is the plasmon at 15.91 eV.", "Up to 8 eV, the mean ε₂ of the transitions between bands has local peaks of 30 at 1.2 eV, 9.9 at 4.6 eV and 8.4 at 6.7 eV. It is already over 1 at 0.3 eV, the lowest energy that is looked at, so no onset is given. A clear window, in which it stays under 1 just above the plasmon, is looked for only where the plasmon lies under 5 eV.", "Between 0.5 and 5 eV, a small sphere of it in water absorbs with its most prominent peak at 3.84 eV, where its cross-section for each volume is 43 μm² per μm³ and ε is 0.69 + 7.2i. By 5 eV that cross-section has risen further, to 71. The sphere's plasmon needs ε₁ near −3.5 and a small ε₂."]}, "run_times": {"this_property": ["r²SCAN single point with independent-particle optics (4 atoms, 1,024 k-points, 64 bands, k·p interpolation between the k-points): 33 s on 4 vCPUs (AMD EPYC)."]}}